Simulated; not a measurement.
{"material": "amorphous La₆₆Ti₂₁Zr₁₃ oxide", "family": "amorphous high-κ oxides", "design": {"base": "La", "second": "Ti", "second_percent": 21, "third": "Zr", "third_percent": 13, "fourth": null, "fourth_percent": 0, "nitrogen": 0}, "nominal_atomic_percent": {"La": 24.72, "O": 62.55, "Ti": 7.87, "Zr": 4.87}, "method": "One cell of this glass, which learned potentials quenched from the melt and DFT then relaxed. One cell's values scatter about the glass's. Springs kept the hot anions from pairing. So fast a quench leaves more disorder than a real glass has, and the composition may really crystallise or unmix. VASP then calculated the cells in r²SCAN+rVV10 at one k-point, without spin. A cell counts as relaxed if no force is over 0.15 eV/Å. A learned potential proposes how the ions follow a strain or a field, and directions in which it slides are pinned. That can leave one cell's modulus a fifth too high. The moduli are Voigt's averages, an upper bound. Neighbours are counted within 1.32 times the cation's usual distance to its three nearest anions, and their means are over the cations. The mean bond length averages each kind of bond's median. The formation energy is from the elements' crystals and molecules, whose runs had their own cutoff and k-meshes, with no correction. The electrons' responses are plain r²SCAN's. The spectrum is of independent electrons on a finer mesh, with the empty bands raised by HSE06's shift. Tauc's line is fitted where α is 30,000 to 200,000 per cm, and no gap is given where it ends well below the cells' lowest transitions. The index is at 633 nm, from ε∞ in a finite field, with that spectrum's dispersion.", "check_against_measurements": {"summary": "Against measurements on dense films and bulk glasses of oxides and oxynitrides, this method's mean error, and its root-mean-square error in a change, were: density 1% low and 5% (45 cases); Young's modulus 18% low and 21% (29 cases); index 1% high and 3% (34 cases); dielectric constant κ 3% low and 37% (76 cases); Tauc gap 13% low and 23% (31 cases, and 1 with no value). Over amorphous materials of all sorts, they were 1% high and 2% for 50 bond lengths, and 1% high and 13% for 53 coordination numbers. No formation energy or thermal conductivity was compared.", "properties": {"density": {"bar": "met", "least_change_taken_as_resolved": "12%"}, "Young's modulus": {"bar": "missed, with an error in a change of 21% (23% among films), against a bar of 11% and 64% for predicting no change", "least_change_taken_as_resolved": "26%"}, "refractive index": {"bar": "missed, with an error in a change of 4.1% among films, against a bar of 3.5% and 19% for predicting no change", "least_change_taken_as_resolved": "7%"}, "dielectric constant κ": {"bar": "missed, with an error in a change of 37% (45% among films), against a bar of 15% and 90% for predicting no change", "least_change_taken_as_resolved": "57%"}, "Tauc gap": {"bar": "missed, with an error in a change of 23%, against a bar of 9% and 39% for predicting no change", "least_change_taken_as_resolved": "26%"}, "mean bond length": {"bar": "missed, with an error in a change of 2.7% among films, against a bar of 2% and 22% for predicting no change", "least_change_taken_as_resolved": "4%"}, "mean coordination number": {"bar": "missed, with an error in a change of 13% (15% among films), against a bar of 10% and 69% for predicting no change", "least_change_taken_as_resolved": "17%"}}}, "known_limit": "In the comparison with measurements, five of nine films with much La or Zr had a calculated κ of 1.6 to 1.8 times the measured one, though two of LaLuO₃ had a third too little. So a rise in κ that comes from adding either may not be real.", "atoms_in_the_cell": {"La": 26, "O": 65, "Ti": 8, "Zr": 5}, "density_g_per_cm3": 5.956, "youngs_modulus_gpa": 103.369, "mean_coordination": 6.872, "mean_bond_length_angstrom": 2.369, "formation_energy_ev_per_atom": -3.681, "bulk_modulus_gpa": 98.283, "shear_modulus_gpa": 39.016, "failures": [], "structure_from_the_learned_potential": {"cubic_cell_side_angstrom": 11.554, "positions_angstrom": {"La": [[7.205, 0.688, 7.611], [7.253, 9.714, 2.829], [0.975, 8.627, 10.539], [8.978, 9.108, 5.943], [8.948, 1.153, 4.131], [3.193, 3.254, 1.469], [10.805, 3.897, 1.32], [3.713, 1.552, 6.514], [1.38, 1.017, 9.923], [1.513, 6.609, 6.191], [6.552, 0.196, 0.139], [11.34, 8.79, 3.516], [6.799, 3.7, 5.953], [9.496, 7.185, 0.545], [1.557, 4.862, 9.876], [3.598, 9.098, 4.117], [7.377, 8.767, 9.795], [1.88, 6.627, 1.755], [10.184, 6.796, 8.352], [9.257, 5.825, 4.057], [10.311, 10.906, 0.815], [7.316, 4.786, 9.341], [7.118, 3.447, 1.792], [1.301, 0.494, 3.839], [5.27, 7.657, 7.121], [10.444, 3.325, 7.123]], "O": [[3.112, 8.826, 6.476], [1.377, 4.669, 0.824], [5.853, 7.456, 0.563], [5.799, 2.698, 7.925], [11.279, 8.61, 1.173], [8.178, 10.998, 9.423], [10.994, 1.169, 5.416], [0.442, 10.633, 8.63], [11.268, 4.519, 5.083], [4.977, 10.745, 2.155], [4.91, 3.002, 3.119], [5.616, 10.091, 7.96], [6.943, 0.983, 2.59], [8.625, 2.45, 9.001], [1.138, 10.606, 6.041], [4.302, 3.921, 5.937], [3.605, 0.25, 10.892], [3.038, 11.41, 8.153], [10.777, 6.049, 2.336], [8.503, 2.17, 6.169], [10.705, 7.459, 5.705], [7.73, 5.963, 1.893], [11.32, 6.571, 10.54], [10.503, 0.536, 10.255], [2.329, 4.782, 3.594], [1.132, 10.964, 0.155], [4.41, 5.656, 2.121], [0.433, 1.631, 7.836], [1.93, 2.42, 5.212], [8.694, 3.869, 11.423], [3.139, 9.163, 9.362], [10.075, 9.119, 9.94], [5.361, 9.784, 10.733], [0.974, 8.153, 8.002], [1.697, 7.622, 3.948], [3.161, 5.885, 7.881], [8.727, 1.292, 0.461], [2.654, 6.689, 10.896], [8.462, 6.665, 10.047], [3.056, 8.791, 0.762], [5.813, 1.464, 5.329], [2.748, 2.835, 10.836], [7.77, 10.716, 4.862], [1.929, 10.118, 2.829], [5.548, 2.442, 0.187], [8.242, 9.677, 0.699], [8.995, 3.478, 3.124], [5.759, 8.025, 3.33], [0.586, 2.63, 2.811], [0.226, 5.185, 7.912], [4.943, 4.426, 9.723], [3.175, 3.023, 8.335], [9.766, 11.036, 7.264], [10.52, 11.075, 3.106], [5.944, 5.412, 7.393], [8.937, 8.188, 3.634], [7.791, 8.112, 7.487], [5.536, 7.349, 9.344], [6.412, 5.208, 4.069], [11.189, 3.021, 10.62], [4.001, 6.705, 5.174], [3.668, 11.492, 4.664], [8.803, 4.972, 7.452], [5.652, 0.679, 9.487], [3.089, 1.07, 2.219]], "Ti": [[2.018, 9.655, 7.648], [4.465, 10.677, 9.256], [10.004, 10.743, 9.143], [11.498, 0.197, 6.86], [9.445, 2.315, 10.576], [4.316, 4.525, 7.859], [1.06, 3.642, 4.258], [6.014, 6.647, 2.165]], "Zr": [[5.027, 0.974, 3.458], [3.036, 10.817, 1.066], [4.572, 2.431, 9.917], [4.298, 7.882, 10.833], [4.37, 5.039, 4.232]]}}, "structure_relaxed_by_dft": {"cubic_cell_side_angstrom": 11.525, "positions_angstrom": {"La": [[7.181, 0.67, 7.571], [7.225, 9.684, 2.822], [0.97, 8.593, 10.503], [8.956, 9.105, 5.932], [8.935, 1.152, 4.108], [3.187, 3.236, 1.47], [10.781, 3.911, 1.317], [3.699, 1.545, 6.5], [1.38, 1.019, 9.895], [1.506, 6.588, 6.17], [6.555, 0.208, 0.123], [11.291, 8.758, 3.508], [6.801, 3.702, 5.93], [9.459, 7.145, 0.534], [1.554, 4.84, 9.853], [3.579, 9.063, 4.093], [7.352, 8.755, 9.764], [1.861, 6.615, 1.75], [10.156, 6.768, 8.302], [9.247, 5.808, 4.102], [10.285, 10.871, 0.802], [7.291, 4.773, 9.311], [7.115, 3.442, 1.796], [1.298, 0.477, 3.833], [5.207, 7.641, 7.123], [10.415, 3.303, 7.088]], "O": [[3.078, 8.798, 6.45], [1.38, 4.651, 0.827], [5.88, 7.457, 0.58], [5.783, 2.695, 7.903], [11.235, 8.597, 1.169], [8.148, 10.993, 9.436], [10.976, 1.189, 5.399], [0.426, 10.602, 8.601], [11.27, 4.528, 5.092], [4.956, 10.688, 2.176], [4.907, 2.994, 3.127], [5.607, 10.068, 7.952], [6.922, 0.966, 2.571], [8.604, 2.482, 8.979], [1.116, 10.574, 6.011], [4.276, 3.918, 5.921], [3.615, 0.257, 10.859], [3.017, 11.381, 8.14], [10.769, 6.032, 2.358], [8.488, 2.151, 6.149], [10.643, 7.409, 5.7], [7.73, 5.938, 1.894], [11.291, 6.528, 10.548], [10.474, 0.553, 10.225], [2.329, 4.775, 3.581], [1.135, 10.926, 0.139], [4.412, 5.644, 2.103], [0.46, 1.639, 7.807], [1.945, 2.422, 5.176], [8.69, 3.899, 11.394], [3.137, 9.123, 9.322], [10.041, 9.098, 9.919], [5.336, 9.757, 10.718], [0.941, 8.131, 7.976], [1.675, 7.591, 3.942], [3.162, 5.885, 7.855], [8.733, 1.329, 0.493], [2.652, 6.668, 10.855], [8.445, 6.642, 10.001], [3.047, 8.747, 0.777], [5.802, 1.449, 5.321], [2.746, 2.816, 10.813], [7.756, 10.697, 4.86], [1.912, 10.076, 2.798], [5.565, 2.464, 0.17], [8.213, 9.672, 0.698], [8.97, 3.468, 3.167], [5.744, 8.0, 3.358], [0.577, 2.612, 2.789], [0.212, 5.147, 7.899], [4.943, 4.43, 9.695], [3.162, 3.02, 8.322], [9.713, 11.046, 7.249], [10.485, 11.037, 3.102], [5.924, 5.408, 7.357], [8.897, 8.163, 3.623], [7.774, 8.111, 7.463], [5.528, 7.305, 9.336], [6.4, 5.202, 4.046], [11.178, 3.019, 10.599], [3.986, 6.692, 5.158], [3.651, 11.453, 4.665], [8.766, 4.961, 7.33], [5.639, 0.678, 9.458], [3.095, 1.053, 2.211]], "Ti": [[2.006, 9.628, 7.638], [4.447, 10.65, 9.24], [9.974, 10.728, 9.121], [11.469, 0.202, 6.845], [9.432, 2.333, 10.555], [4.302, 4.517, 7.828], [1.057, 3.631, 4.232], [6.018, 6.627, 2.182]], "Zr": [[5.011, 0.96, 3.456], [3.031, 10.778, 1.06], [4.567, 2.429, 9.89], [4.304, 7.84, 10.827], [4.36, 5.026, 4.215]]}}, "run_times": ["melt and quench on the learned potential PET-MAD-S 1.6 (with VASP's single points, to correct its pressure), 6 runs (99 to 104 atoms): 6,145 to 9,306 s each on 4 vCPUs (AMD EPYC, Intel Xeon).", "r²SCAN+rVV10 relaxation in VASP, 6 runs (99 to 104 atoms): 359 to 1,477 s each on 16 vCPUs (AMD EPYC, Intel Xeon).", "r²SCAN response to a field in VASP, 4 runs (99 to 104 atoms): 2,398 to 4,145 s each on 16 vCPUs (AMD EPYC, Intel Xeon).", "r²SCAN+rVV10 force constants in VASP, 4 runs (99 to 104 atoms): 1,089 to 3,893 s each on 16 vCPUs (AMD EPYC, Intel Xeon).", "r²SCAN+rVV10 elastic constants in VASP, 6 runs (99 to 104 atoms): 1,371 to 5,743 s each on 16 vCPUs (AMD EPYC, Intel Xeon).", "HSE06 levels in VASP, 4 runs (99 to 104 atoms): 401 to 632 s each on 16 vCPUs (AMD EPYC, Intel Xeon).", "r²SCAN optical spectrum in VASP, 4 runs (99 to 104 atoms): 1,191 to 1,740 s each on 16 vCPUs (AMD EPYC, Intel Xeon)."]}